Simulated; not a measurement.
{"formula": "Ti3Ni2Ir", "space_group": "Cmmm", "property": "Mössbauer parameters", "of": {"nucleus": "193Ir"}, "method": {"name": "r²SCAN", "program": "dft", "known_error": "These runs use the DFT code's usual PAW data, as the ground state did."}, "notes": ["The hyperfine field rests on the calculated magnetic order, leaves out its orbital and dipolar parts, which can be as large, and isn't given as a value. It has hardly been tested at this nucleus, and may be several times off.", "Spin–orbit coupling is left out, which can move the gradients at and beside Ir. In our tests it moved some heavy elements' by next to nothing, and Bi's in Bi₂Se₃ by over half.", "The gradients are those of the magnetic state, whose order, uneven filling of the orbitals or slight distortion can give a site a gradient or an asymmetry that the structure's symmetry forbids."], "caution": "The crystal's structure or ground state is in some doubt; see the notes after the results.", "values": {"sites": {"Ir": {"isomer_shift_mm_per_s": 1.73, "quadrupole_splitting_mm_per_s": -1.87, "Vzz_1e21_V_per_m2": -11.2, "asymmetry": 0.7, "Vzz_axis": "along b", "contact_hyperfine_field_T": null}}}, "structure": {"cell": {"a": 4.312, "b": 13.231, "c": 2.923}, "sites": [["Ti", "2a", 0, 0, 0], ["Ti", "4i", 0, 0.3245, 0], ["Ni", "4j", 0, 0.1491, 0.5], ["Ir", "2c", 0.5, 0, 0.5]], "relaxed_in": "r²SCAN", "starting_structure": "a calculated one from the Alexandria database"}, "ground_state": {"method": "r²SCAN", "program": "dft", "energy_above_hull_meV_per_atom": 36, "magnetic_order": "antiferromagnetic", "kind_of_order_is_decided_in_this_method": false}, "notes_on_the_results": {"notes": ["The parameters are for atoms at rest. Velocities are for the γ ray of 73 keV. The splitting has the sign of eQVzz, for the ground level's tabulated quadrupole moment Q of +751 mb (Stone, IAEA, INDC(NDS)-0833, 2021).", "At Ir the calculation gives a contact hyperfine field of zero.", "By Löwdin's projections in the DFT code, Ir's d orbitals hold 7.98 electrons, and dxy + dx²−y² − (dxz + dyz)/2 − dz² is −0.04, with z along the axis of Vzz. These counts move charge from anions to cations, so they compare only between sites with like neighbours, and to about 0.03 electron. A positive imbalance makes Vzz more positive, but uneven p orbitals, which aren't counted, often outweigh it.", "The isomer shift is against Ir metal, from the density at the nucleus by a straight line that is fitted to the measured shifts of 7 sites. So few sites make the known error itself unsure, and five of them are complex ions, which we calculated in salts of our own choice.", "The remaining notes are on the crystal's structure and ground state.", "The magnetic order is undecided, since the lowest states are too close to rank with confidence. Only some starts reach its moments, and DFT often gives such a metal moments that the real one lacks, so this one's may not be real."]}, "run_times": {"this_property": ["r²SCAN single point with electric field gradients (12 atoms, 1,120 k-points, spin-polarised): 90 s on 16 vCPUs (Intel Xeon).", "r²SCAN single point with electric field gradients on a coarser k-mesh as a check (12 atoms, 540 k-points, spin-polarised): 1.7 min on 16 vCPUs (Intel Xeon).", "r²SCAN single point (12 atoms, 528 k-points, spin-polarised): 52 s on 16 vCPUs (AMD EPYC).", "Together these used 65 vCPU-minutes."]}}